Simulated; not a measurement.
{"material": "Cd₀.₆₈₇₅Mg₀.₃₁₂₅S₀.₁₂₅Se₀.₃₇₅Te₀.₅/In₀.₅Ga₀.₅P₀.₂₅Sb₀.₇₅ on Hg₀.₁₈₇₅Zn₀.₈₁₂₅Te(110)", "family": "junctions between semiconductors of different families", "design": {"substrate": "Hg0.1875Zn0.8125Te", "face": "110", "first": "Cd0.6875Mg0.3125S0.125Se0.375Te0.5", "second": "In0.5Ga0.5P0.25Sb0.75"}, "method": "VASP, version 6.6.1. Each layer is strained to the substrate's lattice and relaxed in r²SCAN+rVV10, an alloy as one quasirandom cell of 32 atoms. Its band edges are HSE06's, plus the shift that spin–orbit coupling gives the valence edge at Γ in r²SCAN. An alloy's conduction edge is the centre of its lowest valley, by our own unfolding of the cell's states. A cubic alloy's valence edge comes from the centre of its cell's three top levels, which our own code splits again by the standard three-band formula, with the parent crystals' calculated splitting under that strain and the cell's own strength of spin–orbit coupling. A superlattice of the two, of 24 to 128 atoms and relaxed in r²SCAN, lines them up by the electrostatic potential at its inner atoms. Our own optimiser moves the atoms, and a step whose electrons don't converge is discarded and repeated with another algorithm.", "check_against_measurements": {"summary": "Against 14 measured junctions between families, the barrier for holes missed by 0.38 eV on average and by up to 0.75. Ten have germanium or its tin alloy as one side, six of them from one laboratory, and all ten steps came out too large in size. Only two join a III–V to a II–VI, and both came out about 0.2 eV too small. The other two, with silicon and copper chloride, came out 0.6 eV too small, and silicon-rich layers were left out of these rules after that was seen. Ten were measured on (001), where the offset depends on the interface's make-up, and all were calculated on (110). Barriers for electrons missed by 0.34 on average, their changes were no better than predicting none, and the gaps weren't scored.", "properties": {"barrier for holes": {"bar": "missed, with values 0.38 eV off on average against a bar of 0.34, though its error in a change is 0.17 where predicting no change has 0.49", "least_change_taken_as_resolved": "0.65 eV"}}, "failed": {"barrier for electrons": "an error in a change of 0.34 eV, against a bar of 0.17 and 0.33 for predicting no change"}}, "no_result": "The relaxation of Cd₀.₆₈₇₅Mg₀.₃₁₂₅S₀.₁₂₅Se₀.₃₇₅Te₀.₅ did not settle in 14 steps.", "run_times": ["r²SCAN+rVV10 relaxation of a strained layer in VASP, with no result: 5,257 s on 16 vCPUs (Intel Xeon).", "r²SCAN+rVV10 relaxation of a strained layer in VASP (32 atoms): 2,697 s on 16 vCPUs (Intel Xeon)."]}